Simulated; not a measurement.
{"formula": "MnP", "space_group": "Pnma", "property": "magnetic ground state among collinear orders", "method": {"name": "r²SCAN", "program": "dft", "known_error": "On metals of V to Ni other than oxides and halides in our tests, it told rightly whether a magnet has a net moment or is an antiferromagnet in 82 of 96, made strong magnets' net moments 14% too large on average, and gave moments to 13 of 22 that have no magnetic order."}, "notes": ["The moments are spins alone, and a site's is that within a sphere whose radius is about 0.4 of its atom's shortest bond.", "r²SCAN can give a metal moments that are too large, or that the real one lacks, and can choose the wrong order."], "caution": "Some of these results are doubtful; see the notes after them.", "values": {"magnetic_order": "antiferromagnetic", "kind_of_order_is_decided_in_this_method": true, "net_moment_μB_per_formula_unit": 0.0, "site_moments_μB": {"Mn": [2.25, -2.25, 2.08, -2.08], "P": [0.05, -0.05]}, "list_of_orders": [{"order": "the ground state's order (spins opposed in half of the Mn–Mn pairs at 2.66 Å, none at 2.77 Å and all at 5.16 Å)", "energy_meV_per_magnetic_atom": -10.4}, {"order": "spins opposed in half of the Mn–Mn pairs at 2.66 Å, none at 2.77 Å and none at 5.16 Å", "energy_meV_per_magnetic_atom": -0.3}, {"order": "parallel spins", "energy_meV_per_magnetic_atom": 0}, {"order": "spins opposed in none of the Mn–Mn pairs at 2.66 Å, all at 2.77 Å and none at 5.16 Å", "energy_meV_per_magnetic_atom": 29}, {"order": "spins opposed in all of the Mn–Mn pairs at 2.66 Å, none at 2.77 Å and none at 5.16 Å", "energy_meV_per_magnetic_atom": 101}]}, "measured": ["The measured magnetic order is antiferromagnetic, helical (quoted by Liu et al., arXiv:1901.04662, 2019).", "The measured net moment is about 1.29 μB per formula unit, in the ferromagnetic phase, which becomes helical below 50 K (quoted by Khasanov et al., arXiv:1701.08699, 2017).", "The measured ordered moment of its Mn atoms is about 1.29 μB, in the ferromagnetic phase (quoted by Khasanov et al., arXiv:1603.03367, 2016).", "A real order can be non-collinear, or repeat over a longer distance than any of the few arrangements that are calculated.", "A measured moment includes the orbital part, which a calculation without spin–orbit coupling leaves out.", "An ordered moment that is measured by neutrons includes the orbital part, and in an antiferromagnet is lowered by zero-point fluctuations of the spins, while a calculated one is the spin within a sphere.", "Measured: saturation moment per atom 0.65 μB (single crystal, 0 K).", "Measured: saturation moment per atom 0.65 μB (MnP type, saturation magnetisation).", "Measured: saturation moment per atom 0.6 μB (B31, 2S per Mn from saturation magnetization)."], "structure": {"cell": {"a": 5.223, "b": 3.216, "c": 5.877}, "sites": [["Mn", "4c", 0.0037, 0.25, 0.1969], ["P", "4c", 0.1868, 0.25, 0.57]], "relaxed_in": "r²SCAN", "starting_structure": "a measured one from the Crystallography Open Database"}, "ground_state": {"method": "r²SCAN", "program": "dft", "energy_above_hull_meV_per_atom": 0}, "notes_on_the_results": {"notes": ["By their coarse meshes of k-points, the list's energies can be several meV off.", "Spins are opposed in half of the Mn–Mn pairs at 2.68 Å and in none at 2.82 Å. The spins form (101) layers 1.5 to 2.4 Å apart, two up and two down.", "This is the lowest state found from 22 collinear starts. The list's distances and energies, per Mn, are from rougher runs with fewer k-points, on the structure relaxed from parallel spins. With the two compared states relaxed and with the full k-points, this state lies 26 meV per Mn below parallel spins. The list leaves out further states, from +30 up.", "In its magnetic order, a distortion shifts atoms by up to 0.02 Å, which is averaged out in the structure that is given."]}}